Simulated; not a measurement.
{"formula": "MgNiSi", "space_group": "I4/mmm", "property": "relaxed structure and formation energy", "method": {"name": "r²SCAN", "program": "dft", "known_error": "On alloys and other crystals with few anions or none in our tests, it missed measured formation enthalpies by 0.05 eV per atom and volumes by 1.5% on average. Its competing phases and elements may have used any of our builds. Put on one zero, their energies agreed within 0.13 meV per atom in nine of ten, but about one magnetic run in fifty ended in another state."}, "notes": ["A learned potential took the relaxation's first steps, and DFT finished it. No distortion of lower symmetry was looked for, except any that an order of spins or orbitals brings, so the crystal may be unstable against one.", "The hull is built from a list of measured and predicted phases of these elements, in the same method. Most of those were relaxed by a learned potential and then loosely by DFT, which in a few left the potential's cell as it was.", "In our tests the cohesive energies of 22 transition metals missed by 0.4 eV per atom on average, and a compound carries its elements' errors in proportion.", "The states at the Fermi level are averaged over about 0.1 eV.", "The formation energy is relative to hcp Mg, ferromagnetic fcc Ni and diamond Si."], "values": {"formation_energy_eV_per_atom": -0.382, "energy_above_hull_meV_per_atom": 48, "cohesive_energy_eV_per_atom": 4.06, "band_gap_eV": 0.0, "states_at_fermi_level_per_eV_per_atom": 0.5, "unenhanced_sommerfeld_coefficient_mJ_per_K2_per_mol_of_atoms": 1.18, "density_g_per_cm3": 4.11, "volume_Å3_per_atom": 14.95, "magnetic_order": "none", "dimensions_of_bonding": 3, "is_polar": false, "nearest_neighbours_Å": {"Ni–Si": 2.34, "Mg–Ni": 2.69}, "neighbours": {"Mg": "4 Ni at 2.69 Å and 5 Si (1 at 2.76 and 4 at 2.81 Å)", "Ni": "4 Si at 2.34 Å, 4 Mg at 2.69 Å and 4 Ni at 2.76 Å", "Si": "4 Ni at 2.34 Å, 1 Si at 2.58 Å and 5 Mg (1 at 2.76 and 4 at 2.81 Å)"}, "shortest_distances_of_other_pairs_Å": {"Mg–Mg": 3.52}, "lowest_mixture_of_other_formulas": [{"formula": "Mg3Ni2Si2", "space_group": "Pbcm", "share_of_atoms": 0.778, "formation_energy_eV_per_atom": -0.386, "structure_is_from": "Alexandria"}, {"formula": "NiSi", "space_group": "Pnma", "share_of_atoms": 0.222, "formation_energy_eV_per_atom": -0.475, "structure_is_from": "the Materials Project"}], "energy_above_that_mixture_meV_per_atom": 24}, "structure": {"cell": {"a": 3.897, "c": 11.813}, "sites": [["Mg", "4e", 0, 0, 0.1574], ["Ni", "4c", 0, 0.5, 0], ["Si", "4e", 0, 0, 0.391]], "relaxed_in": "r²SCAN", "before_relaxation": {"source": "a calculated one from the Alexandria database", "space_group": "I4/mmm", "cell": {"a": 3.933, "c": 11.854}, "sites": [["Mg", "4e", 0, 0, 0.1581], ["Ni", "4c", 0, 0.5, 0], ["Si", "4e", 0, 0, 0.3903]]}}, "notes_on_the_results": {"notes": ["The crystal lies 48 meV per atom above another structure of this formula, one built by analogy with a form of MgNiGe, in space group Pnma. That structure has a formation energy of −0.431 eV per atom and 14.1 Å³ per atom, and is listed with 12 atoms in its primitive cell. On its own mesh of k-points, that structure's gap is zero in r²SCAN.", "No lower state came from starting with parallel or opposed spins. The first, coarse run had moments, which died in the relaxation."]}, "run_times": {"relaxation_and_ground_state": ["The learned potential PET-OMat, first guess at the structure, which DFT may not use (6 atoms): 11 s on 4 vCPUs (AMD EPYC).", "r²SCAN single point, 12 runs: from 5 s (6 atoms, 392 k-points, light settings) to 15 s (12 atoms, 200 k-points, spin-polarised, light settings) on 4 vCPUs (Intel Xeon), summing to 2.0 min.", "r²SCAN relaxation, 3 runs (6 atoms): from 5 s (400 k-points, spin-polarised, 6 steps) to 9 s (972 k-points, 5 steps) on 16 vCPUs, summing to 19 s.", "r²SCAN single point with band energies (6 atoms, 512 k-points, bands at 210 k-points): 16 s on 4 vCPUs (Intel Xeon).", "Together these used 15 vCPU-minutes."]}}